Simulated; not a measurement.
{"formula": "CsYbCl3", "space_group": "Pm-3m", "property": "Bader charges", "method": {"name": "r²SCAN+rVV10, with Bader's analysis of the density", "program": "our DFT code", "known_error": "In our tests on over 100 crystals, our DFT code's and VASP's mean charges of an element differed by 0.01 e in the median, and by about 0.3 e at most, in perchlorates, where our DFT code's match a calculation with all the electrons."}, "notes": ["A Bader charge is not an oxidation state: in a salt it's usually smaller, and in an alloy it also counts how the atoms share the space.", "Our own script averages the atoms' charges, and gives any maximum of the density on a bond between two like atoms of a non-metal or metalloid to those atoms.", "The values leave out spin–orbit coupling.", "The remaining notes are on the crystal's structure and ground state.", "r²SCAN binds trivalent Yb too weakly, by about 0.6 eV for each Yb atom beyond its usual error, and divalent YbCl₂ by 0.4, in our tests against measurement.", "r²SCAN puts ytterbium's filled 4f states too high, so the real gap may be much wider than r²SCAN's.", "With spin–orbit coupling a gap in r²SCAN+rVV10 is usually too narrow, so it needn't be nearer the real one than the gap without."], "values": {"mean_charges_e": {"Cs": 0.88, "Yb": 1.59, "Cl": -0.82}, "mean_basin_volumes_Å3": {"Cs": 39.1, "Yb": 15.6, "Cl": 33.1}}, "structure": {"cell": {"a": 5.361}, "sites": [["Cs", "1a", 0, 0, 0], ["Yb", "1b", 0.5, 0.5, 0.5], ["Cl", "3c", 0, 0.5, 0.5]], "relaxed_in": "r²SCAN+rVV10", "starting_structure": "a calculated one from the Materials Project"}, "ground_state": {"method": "r²SCAN+rVV10", "program": "our DFT code", "energy_above_hull_meV_per_atom": 0, "magnetic_order": "none"}, "run_times": {"this_property": ["Our DFT code, r²SCAN+rVV10 single point with Bader charges (5 atoms, 256 k-points): 7 s on 4 vCPUs (AMD EPYC)."]}}